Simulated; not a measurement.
{"formula": "PdGeSbO6", "space_group": "C2/c", "property": "effective masses", "method": {"name": "r²SCAN without spin–orbit coupling or phonons, as the bare bands' conductivity masses, averaged over each edge's carriers at 300 K", "program": "The DFT code and BoltzTraP2 26.3.1", "known_error": "We have no test on magnets, whose masses depend strongly on the functional."}, "notes": ["A carrier's mass is the harmonic mean over directions.", "The distance to the next band is the least at one k-point, among the states within 0.1 eV of the edge.", "A density-of-states mass is that of one band with both spins which would hold as many carriers.", "Spin–orbit coupling on its heavy atoms can change the masses markedly.", "The moments are held in their order, which a real crystal may have lost at 300 K. Another order, even of nearly the same energy, can halve or double a heavy mass.", "Coordinates of k are in the reciprocal axes of the conventional cell.", "The remaining notes are on the crystal's structure and ground state.", "r²SCAN can choose the wrong magnetic order, or give one to a crystal that really has none."], "caution": "Some of these results are doubtful; see the notes after them.", "structure": {"cell": {"a": 5.018, "b": 8.853, "c": 8.819, "beta": 91.29}, "sites": [["Pd", "4a", 0, 0, 0], ["Ge", "4e", 0, 0.3466, 0.25], ["Sb", "4e", 0, 0.6796, 0.25], ["O", "8f", 0.15, 0.4948, 0.8675], ["O", "8f", 0.1734, 0.1969, 0.3642], ["O", "8f", 0.1867, 0.1601, 0.8713]], "relaxed_in": "r²SCAN", "starting_structure": "a calculated one from the Alexandria database"}, "values": {"electron_mass_mₑ": 1.1, "electron_masses_by_direction_mₑ": {"at 20° from [101]": 0.52, "at 11° from [10−1]": 1.9, "along b": 2.8}, "electron_density_of_states_mass_mₑ": 1.4, "effective_density_of_conduction_states_at_300_K_per_cm3": 4.4e+19, "conduction_bottom_at": "near k = (0.36, 0, 0.3)", "distance_to_the_next_conduction_band_of_its_spin_eV": 0.57, "distance_to_the_conduction_bottom_of_the_other_spin_eV": 0.25, "hole_mass_mₑ": 1.6, "hole_masses_by_direction_mₑ": {"at 5° from [101]": 1.3, "along b": 1.5, "at 24° from a": 2.2}, "hole_density_of_states_mass_mₑ": 1.1, "effective_density_of_valence_states_at_300_K_per_cm3": 3e+19, "valence_top_at": "zone-boundary point k = (0, 1, 0)", "distance_to_the_next_valence_band_of_its_spin_eV": 0.45, "distance_to_the_valence_top_of_the_other_spin_eV": 0.4}, "ground_state": {"method": "r²SCAN", "program": "dft", "energy_above_hull_meV_per_atom": 78, "magnetic_order": "ferromagnetic", "kind_of_order_is_decided_in_this_method": false}, "notes_on_the_results": {"notes": ["The gap of these bands, 0.37 eV, is well under HSE06's, 1.63, but HSE06 can overstate the gaps of such compounds, so either may be the nearer.", "The real crystal may be a metal, without these band edges.", "The remaining notes are on the crystal's structure and ground state.", "The crystal's relaxation began in space group P-31c with 18 atoms in the primitive cell, and didn't keep that symmetry.", "The magnetic order is undecided, since the lowest states are too close to rank with confidence.", "The gap depends on the order: in r²SCAN and on the same k-points, another state, with opposed spins and no net moment, has a gap that is 0.30 eV wider.", "Without a U, the gap in r²SCAN of a compound with moments on an open d shell can be several times too narrow."]}, "run_times": {"this_property": ["r²SCAN single point with band energies, 6 runs (18 atoms, 180 k-points, spin-polarised): from 14 s (bands at 1 k-point) to 47 s (bands at 320 k-points) on 16 vCPUs (AMD EPYC), summing to 3.4 min.", "BoltzTraP2, band interpolation and Boltzmann transport (18 atoms, 7 bands, 591 irreducible k-points): 7 s on 4 vCPUs (AMD EPYC).", "Together these used 55 vCPU-minutes."]}}